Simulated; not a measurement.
{"formula": "La2NIBr2", "space_group": "C2/m", "property": "electric field gradients and quadrupole couplings", "method": {"name": "r²SCAN+rVV10", "program": "dft", "known_error": "In our tests on 74 crystals, 83 quadrupole couplings of various elements lay typically 10% from the measured ones, and within 25% four times in five, though small ones can be far off."}, "notes": ["The gradients are for atoms at rest. Vzz is the tensor's principal value of largest size. A coupling is the size of eQVzz/h, for the isotope's tabulated quadrupole moment Q (Stone, IAEA, INDC(NDS)-0833, 2021). A site's number counts its element's sites in the structure's order.", "Spin–orbit coupling is left out, which can move the gradients at and beside I. In our tests it moved some heavy elements' by next to nothing, and Bi's in Bi₂Se₃ by over half.", "The remaining notes are on the crystal's structure and ground state.", "The gap of a halide in r²SCAN+rVV10 is typically 25 to 35% too narrow, by our tests."], "caution": "The crystal's structure or ground state is in some doubt; see the notes after the results.", "structure": {"cell": {"a": 16.91, "b": 4.162, "c": 11.545, "beta": 118}, "sites": [["La", "4i", 0.0881, 0, 0.4542], ["La", "4i", 0.3694, 0, 0.2209], ["N", "4i", 0.0705, 0, 0.6472], ["I", "4i", 0.1486, 0, 0.0176], ["Br", "4i", 0.2698, 0, 0.3841], ["Br", "4i", 0.4432, 0, 0.7537]], "relaxed_in": "r²SCAN+rVV10", "starting_structure": "a calculated one from the Open Quantum Materials Database"}, "values": {"sites": {"La1": {"Vzz_1e21_V_per_m2": 15.6, "asymmetry": 0.53, "isotope": "139La", "quadrupole_coupling_size_MHz": 77.5, "highest_NQR_line_MHz": 16.1}, "La2": {"Vzz_1e21_V_per_m2": -10.0, "asymmetry": 0.58, "isotope": "139La", "quadrupole_coupling_size_MHz": 49.9, "highest_NQR_line_MHz": 10.3}, "N": {"Vzz_1e21_V_per_m2": 1.8, "asymmetry": 0.2, "isotope": "14N", "quadrupole_coupling_size_MHz": 0.89, "highest_NQR_line_MHz": 0.712}, "I": {"Vzz_1e21_V_per_m2": 5.99, "asymmetry": 0.32, "isotope": "127I", "quadrupole_coupling_size_MHz": 99.6, "highest_NQR_line_MHz": 29.3}, "Br1": {"Vzz_1e21_V_per_m2": 7.8, "asymmetry": 0.17, "Vzz_axis": "at 42° to its shortest bond (to La)", "isotope": "79Br", "quadrupole_coupling_size_MHz": 58.3, "highest_NQR_line_MHz": 29.3}, "Br2": {"Vzz_1e21_V_per_m2": 6.19, "asymmetry": 0.3, "Vzz_axis": "at 47° to its shortest bond (to La)", "isotope": "79Br", "quadrupole_coupling_size_MHz": 46.2, "highest_NQR_line_MHz": 23.4}}}, "ground_state": {"method": "r²SCAN+rVV10", "program": "dft", "energy_above_hull_meV_per_atom": 49, "magnetic_order": "none"}, "notes_on_the_results": {"notes": ["By Löwdin's projections, Br1's p orbital along the axis of Vzz holds 1.74 electrons, and the two across it 1.80 each on average; Br2's p orbital along the axis of Vzz holds 1.75 electrons, and the two across it 1.79 each on average. These counts move charge from anions to cations, so they compare only between sites with like neighbours, and to about 0.03 electron. In our tests an imbalance of under 0.2 electron followed the gradient poorly.", "The remaining notes are on the crystal's structure and ground state.", "The crystal's strongest bonds, judged by their lengths, formed layers before its relaxation, and now form a three-dimensional network."]}, "run_times": {"this_property": ["r²SCAN+rVV10 single point with electric field gradients (12 atoms, 108 k-points): 18 s on 16 vCPUs (Intel Xeon).", "r²SCAN+rVV10 single point (12 atoms, 108 k-points): 20 s on 16 vCPUs (Intel Xeon).", "Together these used 10 vCPU-minutes."]}}